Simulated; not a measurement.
{"formula": "C4H9N", "space_group": "P2_1/c", "property": "orbital make-up of the electronic states", "method": {"name": "r²SCAN+rVV10, with Löwdin's projections of the states", "program": "our DFT code", "known_error": "In our tests on 61 crystals, our DFT code and VASP agreed within 0.05 eV on a centre and 1 point on a share nine times in ten, but another choice of orbitals often changes a share by 10 to 60% of itself, and typically moves a centre by 0.1 eV, or by 0.3 for an early metal's d and 0.7 for a metal's p."}, "notes": ["Our DFT code projects the states on free atoms' orbitals, made orthogonal by Löwdin's method, and our own script averages over energy, so counts and shares are approximate.", "A shell's centre is the mean energy of the middle 80% of its filled states, over all its element's atoms, and its marks are the means around their 10% and 90% points. Its count includes its share of the bonds, so a formally empty shell has one too.", "Energies are from the valence-band top, and states are counted down to −12 eV. A shell may have gaps between its marks, so its centre is a mean and needn't be a level. Weight in a distant band can pull a mark far out, and the centre too.", "The shares of the highest filled and the lowest empty state are means over any states that are degenerate with them. Those within 0.3 eV can differ, since a flatter band nearby can outweigh that state.", "The rest of the states lies in shells that aren't named, such as most elements' outer s, or in no orbital, as between the atoms.", "The remaining notes are on the crystal's structure and ground state.", "In a crystal of molecules, the gap in r²SCAN+rVV10 was typically 35 to 45% narrower than by G₀W₀ in our tests."], "caution": "Some of these results are doubtful; see the notes after them.", "structure": {"cell": {"a": 8.429, "b": 5.148, "c": 10.277, "beta": 111.3}, "sites": [["C", "4e", 0.1484, 0.1973, 0.1984], ["C", "4e", 0.1731, 0.2383, 0.5601], ["C", "4e", 0.2693, 0.5336, 0.759], ["C", "4e", 0.3068, 0.0627, 0.0532], ["H", "4e", 0.0165, 0.1502, 0.1832], ["H", "4e", 0.0547, 0.251, 0.4694], ["H", "4e", 0.1857, 0.1379, 0.7698], ["H", "4e", 0.2001, 0.7175, 0.7285], ["H", "4e", 0.2217, 0.0407, 0.563], ["H", "4e", 0.2434, 0.6065, 0.4914], ["H", "4e", 0.3276, 0.5309, 0.8729], ["H", "4e", 0.3944, 0.1407, 0.0066], ["H", "4e", 0.4803, 0.13, 0.2454], ["N", "4e", 0.4009, 0.5214, 0.6971]], "relaxed_in": "r²SCAN+rVV10", "starting_structure": "a measured one from the Crystallography Open Database"}, "values": {"filled_shells": {"C 2p": {"electrons_per_atom": 3.0, "centre_eV": -4.96, "lower_mark_eV": -8.7, "upper_mark_eV": -2.9}, "H 1s": {"electrons_per_atom": 0.7, "centre_eV": -5.46, "lower_mark_eV": -10.0, "upper_mark_eV": -2.8}, "N 2p": {"electrons_per_atom": 3.8, "centre_eV": -3.9, "lower_mark_eV": -9.0, "upper_mark_eV": -0.3}}, "shares_within_0.3_eV_of_the_valence_band_top_percent": {"N 2p": 74, "C 2p": 12, "H 1s": 6, "the rest": 8}, "shares_within_0.3_eV_of_the_conduction_band_bottom_percent": {"H 1s": 45, "C 2p": 18, "N 2p": 1, "the rest": 36}, "shares_of_the_highest_filled_state_percent": {"N 2p": 75, "C 2p": 12, "H 1s": 6, "the rest": 7}, "shares_of_the_lowest_empty_state_percent": {"H 1s": 46, "C 2p": 18, "N 2p": 1, "the rest": 36}}, "ground_state": {"method": "r²SCAN+rVV10", "program": "our DFT code", "energy_above_hull_meV_per_atom": 102, "magnetic_order": "none"}, "notes_on_the_results": {"notes": ["What a shell has below the lowest energy that is counted, as in the 2s bands of N, O and F, is left out, so its count can be short. That limit may run through a band here, so the marks and centres of H 1s may depend on it.", "The remaining notes are on the crystal's structure and ground state.", "Its volume ends 8% smaller than in the measured structure from which it began. The calculation leaves out thermal and zero-point expansion."]}, "run_times": {"this_property": ["Our DFT code, r²SCAN+rVV10 single point with density of states (56 atoms, 60 k-points, 462-point k-mesh for the density of states): 35 s on 16 vCPUs (AMD EPYC)."]}}